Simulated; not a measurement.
{"formula": "KBaOsO4", "space_group": "I4mm", "property": "magnetic ground state among collinear orders", "method": {"name": "r²SCAN", "program": "dft", "known_error": "On insulators without a U in our tests, it told rightly whether a magnet has a net moment or is an antiferromagnet in 124 of 135, missed measured ordered moments by 0.4 μB on average, and gave an order to 9 of 22 that really have none. Its competing phases and elements may have used any of our builds. Put on one zero, their energies agreed within 0.13 meV per atom in nine of ten, but about one magnetic run in fifty ended in another state."}, "notes": ["The moments are spins alone, and a site's is that within a sphere whose radius is about 0.4 of its atom's shortest bond. That holds only a third to three quarters of a 4d or 5d ion's spin.", "A label such as O1 counts that element's sites, in the structure's order.", "The values with spin–orbit coupling rest on a further run, with no atom moved and the spins started along c. All the others leave it out.", "The magnetic orders were compared without spin–orbit coupling, which is strong on Os, and can change which is lowest."], "caution": "Some of these results are doubtful; see the notes after them.", "structure": {"cell": {"a": 3.925, "c": 13.407}, "sites": [["K", "2a", 0, 0, 0], ["Ba", "2a", 0, 0, 0.3027], ["Os", "2a", 0, 0, 0.6438], ["O", "2a", 0, 0, 0.5005], ["O", "2a", 0, 0, 0.7945], ["O", "4b", 0, 0.5, 0.15]], "relaxed_in": "r²SCAN", "starting_structure": "a calculated one from the Alexandria database"}, "values": {"magnetic_order": "antiferromagnetic", "kind_of_order_is_decided_in_this_method": true, "net_moment_μB_per_formula_unit": 0.0, "site_moments_μB": {"Os": [1.1, -1.1], "O1": [0.23, -0.23], "O2": [0.11, -0.11]}, "with_spin_orbit": {"sizes_of_spin_moments_μB": {"Os": 1.05, "O": {"from": 0.0, "to": 0.22}}}, "without_it_on_the_same_k_points": {"sizes_of_spin_moments_μB": {"Os": 1.1, "O": {"from": 0.0, "to": 0.23}}}, "list_of_orders": [{"order": "the ground state's order (spins opposed in all of the Os–Os pairs at 3.96 Å and half at 7.22 Å)", "energy_meV_per_magnetic_atom": -157}, {"order": "spins opposed in half of the Os–Os pairs at 3.96 Å and half at 7.22 Å", "energy_meV_per_magnetic_atom": -29}, {"order": "spins opposed in none of the Os–Os pairs at 3.96 Å and all at 7.22 Å", "energy_meV_per_magnetic_atom": -0.1}, {"order": "parallel spins", "energy_meV_per_magnetic_atom": 0}]}, "ground_state": {"method": "r²SCAN", "program": "dft", "energy_above_hull_meV_per_atom": 3}, "notes_on_the_results": {"notes": ["By their coarse meshes of k-points, the list's energies can be several meV off.", "Spins are opposed in all of the Os–Os pairs at 3.92 Å and in none at 5.55 Å. The spins form alternating (110) layers, 2.8 Å apart. The pairs that O bridges at over 140° are Os–O–Os at 3.92 Å (175°), all opposed.", "This is the lowest state found from five collinear starts. The list's distances and energies, per Os, are from rougher runs with fewer k-points, on the structure relaxed from parallel spins. With the two compared states relaxed and with the full k-points, this state lies 181 meV per Os below parallel spins. The list leaves out the state without moments, which lies at +330. In the list, the states at −29, −0.1 and 0 are metals.", "Without a U, the gap in r²SCAN of a compound with moments on an open d shell can be several times too narrow."]}}